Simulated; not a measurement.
{"material": "amorphous SiO₂/largely crystalline HfO₂ with an oxide layer of 50% Ca and 50% Zr", "family": "dipole layers between amorphous silica and largely crystalline hafnia", "design": {"dopant": "Zr", "codopant": "Ca", "share": 50}, "added_cations_1e14_per_cm2": {"Ca": 3.63, "Zr": 3.63}, "method": "Learned potentials made this structure. NEP89 quenched the two films, and PET-MAD relaxed them, and then, with every mass set to 25 u, melted the middle of the stack at 5000 K, held it at 3200 K for 4.5 ps, cooled it to 1400 K in 9 ps and then to 100 K, and relaxed it. r²SCAN at 500 eV (PAW, Γ point, dipole correction) then relaxed it for up to 12 steps, towards 0.12 eV/Å. Atoms tagged 0 stayed where the potentials put them, and those tagged 2 moved as one body. The undoped stacks' and crystalline oxides' values were calculated beforehand in the DFT code, with the same PAW files. A threshold shift is the vacuum step of a blank, which is the same stack with a layer of HfO₂, less this stack's.", "check_against_measurements": "This method missed its check: for six elements, differences between mean shifts were 0.32 V off, where 0.25 was allowed and predicting no change gives 0.44. That supports a large change's direction, and not its size. The other quantities are unchecked. No measured shift was compared for Ca. No measured shift was compared for Zr.", "limits": "There is no silicon channel, gate metal or fixed charge, and the layer was put at the interface by hand. The potentials have no explicit long-range electrostatics. PET-MAD's energies favour large dipoles more than r²SCAN's do, so it probably exaggerates differences between layers. The slab's free faces can set its gap. The melt's height is fixed by an assumed volume for each oxide, which the added thickness mostly repeats.", "note": "This is one small glass. Its step scatters from glass to glass by 0.6 to 1.2 V, depending on the layer, so only the mean of many is a prediction. A state's shares are as the DFT code divides it among the atoms, and another division would give other shares.", "zero_of_the_shifts": "The blank only adds HfO₂ to HfO₂, which should shift nothing, yet its vacuum step lies 0.26 ± 0.05 V from that of the stack with no layer, for an unknown cause. So the zero of these shifts is unsure by about that much, and those from the blank were mostly more negative than the measured ones.", "threshold_shift_of_all_cells_V": {"mean": -0.482, "standard_error": 0.075, "cells": 127, "mean_from_the_stack_with_no_layer": -0.213}, "r2SCAN": {"vacuum_step_hafnia_less_silica_eV": -1.204, "slab_gap_eV": 4.342, "highest_filled_state_shares": {"Si": 0.0, "O": 0.95, "Hf": 0.02, "Zr": 0.02, "Ca": 0.01}, "lowest_empty_state_shares": {"Si": 0.0, "O": 0.4, "Hf": 0.6, "Zr": 0.0, "Ca": 0.0}, "threshold_shift_V": -0.044, "largest_force_left_eV_per_angstrom": 0.12, "dopants": {"Ca": {"effective_coordination_number": 5.11, "oxygen_bond_angstrom": 2.352, "share_of_its_oxygens_on_Si": 0.39, "share_of_its_oxygens_on_Hf": 0.72}, "Zr": {"effective_coordination_number": 5.46, "oxygen_bond_angstrom": 2.095, "share_of_its_oxygens_on_Si": 0.25, "share_of_its_oxygens_on_Hf": 0.75}}, "Si_O_Si_bridges": 44, "oxygens_on_one_Si": 8, "O_O_bonds": 0}, "structure_from_the_learned_potentials": {"cell_angstrom": [10.5, 10.5, 29.0], "elements": "Si O O O O O O Si O Si O O Si O Si Si O O O O O O O Si O Si Si Si O Si O O Si O Si O O O Si Si O O O O O O Si Si O O O O O O Si Si O O O O O Si Si O O O O Si O Si O Si Hf O O Hf O O Hf Hf Hf O O Hf O O Hf O O O O O O Hf Hf O O Hf O O O O O O O O Hf O O Hf O O Hf Hf O O Hf O O O O O O Hf O Hf O O O Hf O O O Hf Hf Hf Hf O O O O O Hf Hf Zr O Ca O Ca O O O O Zr O O O Ca O Zr Ca O O Zr", "tags": "11101010101011101001100101010110001111101001011000011100110100110100000121111222111222112121221211121112111222122122121122212111121221212121222211111111111111111111", "positions_angstrom": [[7.1, 3.79, 13.434], [2.378, 0.133, 11.229], [6.942, 9.464, 17.916], [4.388, 4.452, 6.201], [0.24, 9.084, 11.76], [7.135, 4.186, 6.134], [1.318, 2.36, 11.831], [8.097, 5.47, 6.51], [6.954, 2.763, 12.177], [2.338, 1.19, 5.946], [6.611, 1.52, 9.907], [5.652, 2.505, 7.579], [5.835, 7.558, 9.75], [7.103, 6.549, 9.965], [9.874, 5.148, 12.616], [0.326, 8.301, 8.571], [8.135, 8.356, 11.96], [5.387, 7.601, 8.179], [7.51, 8.94, 7.112], [9.19, 1.927, 10.866], [3.713, 6.568, 13.313], [2.685, 3.723, 7.914], [7.8, 0.941, 7.703], [0.115, 2.763, 10.813], [9.202, 10.196, 5.557], [7.643, 2.457, 10.758], [0.176, 9.542, 5.888], [4.201, 7.635, 12.152], [9.549, 5.746, 5.809], [2.762, 1.673, 11.484], [9.935, 6.617, 11.954], [5.148, 8.707, 5.917], [6.307, 1.23, 8.35], [0.181, 9.492, 7.503], [1.724, 9.194, 11.084], [7.241, 2.655, 14.635], [9.599, 8.097, 9.652], [4.659, 6.977, 10.736], [7.349, 5.154, 9.199], [5.132, 10.328, 6.174], [8.399, 4.744, 13.201], [1.743, 5.409, 5.974], [5.978, 4.854, 8.415], [5.78, 4.615, 13.777], [0.517, 6.892, 7.781], [3.251, 2.108, 9.942], [3.083, 6.941, 14.837], [0.481, 6.482, 6.207], [0.49, 7.967, 5.421], [2.345, 2.781, 5.488], [3.814, 0.568, 5.628], [6.26, 9.033, 10.323], [1.599, 8.686, 9.537], [10.263, 4.248, 11.33], [2.765, 4.144, 6.343], [6.256, 7.944, 6.849], [7.75, 3.928, 10.113], [2.967, 5.444, 15.461], [8.501, 5.274, 8.085], [3.732, 2.073, 12.696], [6.557, 0.323, 5.511], [7.849, 10.387, 6.442], [6.761, 9.227, 11.892], [2.777, 8.319, 11.916], [1.267, 0.123, 5.316], [0.772, 2.617, 9.335], [5.297, 0.058, 7.799], [2.272, 2.344, 8.659], [1.971, 1.234, 7.529], [5.749, 4.013, 7.025], [7.004, 6.656, 6.23], [9.563, 8.031, 11.298], [10.007, 2.126, 23.248], [4.389, 8.881, 18.008], [7.119, 3.916, 20.03], [0.623, 5.615, 19.619], [9.499, 4.07, 16.379], [3.609, 3.875, 23.675], [2.167, 7.373, 22.153], [4.758, 5.623, 23.241], [3.238, 3.975, 17.388], [4.68, 3.743, 19.117], [4.614, 7.283, 19.916], [10.006, 5.625, 23.257], [6.007, 5.624, 21.656], [6.049, 0.373, 23.623], [0.863, 2.083, 19.548], [9.823, 4.139, 19.445], [8.858, 7.376, 23.684], [2.482, 2.181, 18.227], [8.861, 0.382, 23.683], [1.908, 0.297, 19.93], [8.859, 3.874, 23.679], [4.756, 9.12, 23.247], [0.419, 9.052, 19.555], [0.757, 9.118, 21.672], [9.792, 6.811, 16.637], [8.473, 3.766, 18.079], [7.297, 5.458, 17.923], [0.8, 3.877, 23.622], [7.119, 7.438, 19.731], [4.468, 5.813, 17.807], [8.935, 0.521, 16.172], [3.285, 9.122, 21.859], [1.773, 5.73, 17.888], [1.587, 7.48, 15.044], [3.206, 7.298, 18.475], [8.536, 2.126, 21.86], [0.801, 0.375, 23.622], [7.422, 7.375, 22.15], [6.95, 7.541, 16.293], [3.609, 7.373, 23.674], [10.008, 9.124, 23.259], [5.83, 5.566, 19.458], [8.536, 9.127, 21.872], [3.281, 5.624, 21.858], [8.516, 0.426, 18.286], [0.764, 2.124, 21.666], [4.649, 0.526, 19.267], [7.16, 0.328, 20.038], [0.755, 5.628, 21.67], [3.288, 2.122, 21.865], [6.05, 3.88, 23.622], [2.973, 0.209, 17.82], [3.61, 0.371, 23.678], [5.746, 9.176, 19.574], [1.822, 3.889, 20.077], [9.912, 0.346, 19.784], [0.41, 5.07, 13.857], [7.424, 0.376, 22.155], [1.911, 7.353, 20.064], [8.534, 5.626, 21.869], [6.049, 7.37, 23.618], [8.258, 7.468, 17.846], [7.42, 3.876, 22.15], [5.633, 9.13, 16.248], [4.756, 2.123, 23.254], [6.514, 10.397, 15.062], [6.01, 2.13, 21.671], [1.369, 0.527, 16.458], [0.8, 7.376, 23.631], [6.01, 9.119, 21.665], [2.171, 3.873, 22.149], [2.173, 0.372, 22.151], [0.591, 5.447, 15.844], [4.283, 7.753, 15.529], [4.973, 1.592, 14.747], [1.804, 8.894, 17.999], [5.788, 5.613, 15.878], [9.924, 2.058, 18.018], [9.971, 1.669, 14.138], [4.197, 0.212, 16.286], [1.517, 3.552, 16.183], [8.124, 0.893, 14.262], [4.477, 3.369, 16.068], [7.233, 2.128, 18.047], [9.513, 9.144, 17.976], [0.343, 9.01, 16.102], [7.211, 0.127, 12.51], [5.82, 2.148, 19.561], [3.524, 4.188, 13.611], [9.879, 7.2, 19.48], [5.453, 8.55, 12.695], [0.127, 2.029, 15.976]]}, "structure_after_r2SCAN": {"cell_angstrom": [10.5, 10.5, 29.0], "elements": "Si O O O O O O Si O Si O O Si O Si Si O O O O O O O Si O Si Si Si O Si O O Si O Si O O O Si Si O O O O O O Si Si O O O O O O Si Si O O O O O Si Si O O O O Si O Si O Si Hf O O Hf O O Hf Hf Hf O O Hf O O Hf O O O O O O Hf Hf O O Hf O O O O O O O O Hf O O Hf O O Hf Hf O O Hf O O O O O O Hf O Hf O O O Hf O O O Hf Hf Hf Hf O O O O O Hf Hf Zr O Ca O Ca O O O O Zr O O O Ca O Zr Ca O O Zr", "tags": "11101010101011101001100101010110001111101001011000011100110100110100000121111222111222112121221211121112111222122122121122212111121221212121222211111111111111111111", "positions_angstrom": [[7.065, 3.73, 13.359], [2.132, 0.182, 11.056], [6.809, 9.224, 17.597], [4.388, 4.452, 6.201], [0.294, 8.944, 11.784], [7.135, 4.186, 6.134], [1.346, 2.459, 11.772], [8.097, 5.47, 6.51], [7.233, 2.54, 12.24], [2.338, 1.19, 5.946], [6.589, 1.46, 9.914], [5.652, 2.505, 7.579], [5.826, 7.468, 9.727], [7.104, 6.484, 9.99], [9.784, 5.058, 12.482], [0.326, 8.301, 8.571], [8.183, 8.299, 11.982], [5.387, 7.601, 8.179], [7.51, 8.94, 7.112], [9.23, 1.779, 10.692], [3.527, 6.394, 13.064], [2.685, 3.723, 7.914], [7.8, 0.941, 7.703], [0.096, 2.703, 10.743], [9.202, 10.196, 5.557], [7.7, 2.343, 10.71], [0.176, 9.542, 5.888], [4.196, 7.51, 12.062], [9.549, 5.746, 5.809], [2.717, 1.63, 11.401], [9.932, 6.514, 11.817], [5.148, 8.707, 5.917], [6.307, 1.23, 8.35], [0.181, 9.492, 7.503], [1.734, 9.151, 11.052], [7.157, 2.684, 14.64], [9.585, 8.135, 9.632], [4.598, 6.882, 10.627], [7.354, 5.098, 9.208], [5.132, 10.328, 6.174], [8.304, 4.765, 13.124], [1.743, 5.409, 5.974], [5.978, 4.854, 8.415], [5.651, 4.447, 13.461], [0.517, 6.892, 7.781], [3.278, 2.095, 9.907], [2.901, 6.809, 14.574], [0.481, 6.482, 6.207], [0.49, 7.967, 5.421], [2.345, 2.781, 5.488], [3.814, 0.568, 5.628], [6.251, 8.926, 10.316], [1.62, 8.588, 9.53], [10.073, 4.144, 11.19], [2.765, 4.144, 6.343], [6.256, 7.944, 6.849], [7.662, 3.84, 10.12], [2.822, 5.341, 15.254], [8.501, 5.274, 8.085], [3.708, 1.897, 12.615], [6.557, 0.323, 5.511], [7.849, 10.387, 6.442], [6.756, 9.064, 11.869], [2.944, 8.494, 11.877], [1.267, 0.123, 5.316], [0.776, 2.603, 9.284], [5.297, 0.058, 7.799], [2.272, 2.344, 8.659], [1.971, 1.234, 7.529], [5.749, 4.013, 7.025], [7.004, 6.656, 6.23], [9.58, 7.968, 11.266], [9.856, 1.855, 22.916], [4.258, 8.634, 17.689], [6.966, 3.655, 19.693], [0.451, 5.358, 19.306], [9.451, 3.861, 16.119], [3.458, 3.604, 23.342], [2.016, 7.102, 21.82], [4.607, 5.352, 22.908], [3.09, 3.753, 17.141], [4.54, 3.473, 18.798], [4.46, 7.04, 19.614], [9.854, 5.354, 22.924], [5.856, 5.353, 21.323], [5.898, 0.102, 23.29], [0.732, 1.809, 19.225], [9.626, 3.926, 19.132], [8.706, 7.105, 23.351], [2.344, 1.919, 17.914], [8.71, 0.111, 23.35], [1.771, 0.022, 19.6], [8.707, 3.603, 23.346], [4.605, 8.85, 22.914], [0.273, 8.78, 19.215], [0.606, 8.847, 21.339], [9.633, 6.592, 16.318], [8.322, 3.521, 17.74], [7.146, 5.213, 17.58], [0.649, 3.606, 23.288], [6.967, 7.17, 19.395], [4.326, 5.571, 17.526], [8.877, 0.33, 15.853], [3.134, 8.851, 21.526], [1.622, 5.472, 17.593], [1.4, 7.322, 14.739], [3.068, 7.062, 18.167], [8.385, 1.855, 21.526], [0.65, 0.104, 23.289], [7.271, 7.104, 21.817], [6.795, 7.326, 15.949], [3.458, 7.102, 23.341], [9.857, 8.854, 22.926], [5.696, 5.318, 19.138], [8.384, 8.856, 21.539], [3.13, 5.353, 21.525], [8.394, 0.185, 17.956], [0.613, 1.853, 21.333], [4.514, 0.266, 18.962], [7.028, 0.074, 19.71], [0.604, 5.357, 21.337], [3.137, 1.851, 21.532], [5.899, 3.609, 23.289], [2.825, -0.057, 17.505], [3.459, 0.1, 23.345], [5.605, 8.925, 19.249], [1.663, 3.628, 19.735], [9.783, 0.085, 19.453], [0.392, 4.868, 13.632], [7.272, 0.105, 21.822], [1.756, 7.096, 19.737], [8.383, 5.355, 21.536], [5.898, 7.099, 23.285], [8.096, 7.228, 17.501], [7.269, 3.606, 21.817], [5.522, 8.957, 15.932], [4.605, 1.852, 22.921], [6.438, 10.312, 14.878], [5.859, 1.859, 21.338], [1.255, 0.287, 16.135], [0.648, 7.105, 23.298], [5.859, 8.848, 21.332], [2.02, 3.602, 21.816], [2.021, 0.101, 21.818], [0.488, 5.257, 15.609], [4.105, 7.633, 15.228], [4.88, 1.466, 14.579], [1.656, 8.633, 17.666], [5.595, 5.428, 15.584], [9.79, 1.834, 17.724], [9.854, 1.602, 13.856], [4.081, 0.019, 16.009], [1.459, 3.331, 15.847], [7.985, 0.899, 14.035], [4.317, 3.249, 15.766], [7.093, 1.869, 17.712], [9.361, 8.899, 17.644], [0.133, 8.842, 15.744], [7.085, 0.029, 12.371], [5.691, 1.883, 19.23], [3.302, 3.999, 13.482], [9.725, 6.947, 19.141], [5.524, 8.269, 12.677], [0.056, 1.838, 15.693]]}, "run_times": ["melt and quench of 2 cells with the learned potential PET-MAD, 64 runs (164 atoms): 1,963 to 5,732 s each on 4 vCPUs (AMD EPYC, Intel Xeon).", "r²SCAN relaxation, 127 runs (164 atoms): 104 to 916 s each on 16 vCPUs (AMD EPYC, Intel Xeon).", "HSE06 single point, 4 runs (164 atoms): 477 to 692 s each on 16 vCPUs (AMD EPYC, Intel Xeon)."]}